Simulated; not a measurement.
{"formula": "Ba2AuIn", "space_group": "P2_1/m", "property": "Bader charges", "method": {"name": "r²SCAN, with Bader's analysis of the density", "program": "our DFT code", "known_error": "In our tests on over 100 crystals, our DFT code's and VASP's mean charges of an element differed by 0.01 e in the median, and by about 0.3 e at most, in perchlorates, where our DFT code's match a calculation with all the electrons."}, "notes": ["Sites are numbered by element in the order of the structure's list, and are given only where an element's atoms differ by 0.05 e or more.", "A Bader charge is not an oxidation state: in a salt it's usually smaller, and in an alloy it also counts how the atoms share the space.", "Our own script averages the atoms' charges, and gives any maximum of the density on a bond between two like atoms of a non-metal or metalloid to those atoms.", "Electrons between the atoms, as in an electride, count as an atom's unless the density has a maximum there.", "The values leave out spin–orbit coupling."], "structure": {"cell": {"a": 6.37, "b": 5.079, "c": 9.548, "beta": 103.32}, "sites": [["Ba", "2e", 0.2148, 0.25, 0.4396], ["Ba", "2e", 0.7219, 0.25, 0.9195], ["Au", "2e", 0.1677, 0.25, 0.7826], ["In", "2e", 0.6663, 0.25, 0.2722]], "relaxed_in": "r²SCAN", "starting_structure": "a calculated one from the Alexandria database"}, "values": {"mean_charges_e": {"Ba": 1.15, "Au": -1.35, "In": -0.94}, "charges_of_unlike_sites_e": {"Ba1": 1.12, "Ba2": 1.18}, "mean_basin_volumes_Å3": {"Ba": 33.5, "Au": 40.6, "In": 42.7}}, "ground_state": {"method": "r²SCAN", "program": "our DFT code", "energy_above_hull_meV_per_atom": 61, "magnetic_order": "none"}, "run_times": {"this_property": ["Our DFT code, r²SCAN single point with Bader charges (8 atoms, 280 k-points): 9 s on 16 vCPUs (AMD EPYC)."]}}